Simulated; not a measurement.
{"formula": "Sc3Rh7P4", "space_group": "C2/m", "property": "electric field gradients and quadrupole couplings", "method": {"name": "r²SCAN", "program": "dft", "known_error": "In our tests on 74 crystals, 83 quadrupole couplings of various elements lay typically 10% from the measured ones, and within 25% four times in five, though small ones can be far off."}, "notes": ["The gradients are for atoms at rest. Vzz is the tensor's principal value of largest size. A coupling is the size of eQVzz/h, for the isotope's tabulated quadrupole moment Q (Stone, IAEA, INDC(NDS)-0833, 2021). A site's number counts its element's sites in the structure's order."], "caution": "Some of these results are doubtful; see the notes after them.", "values": {"sites": {"Sc1": {"Vzz_1e21_V_per_m2": -3.8, "asymmetry": 0.14, "Vzz_axis": "at 21° to its shortest bond (to P)", "isotope": "45Sc", "quadrupole_coupling_size_MHz": 20.2, "highest_NQR_line_MHz": 4.32}, "Sc2": {"Vzz_1e21_V_per_m2": -0.65, "asymmetry": 0.45, "Vzz_axis": "at 45° to its shortest bond (to Rh)", "isotope": "45Sc", "quadrupole_coupling_size_MHz": 3.47, "highest_NQR_line_MHz": 0.729}, "Rh1": {"Vzz_1e21_V_per_m2": 5.69, "asymmetry": 0.9}, "Rh2": {"Vzz_1e21_V_per_m2": 4.06, "asymmetry": 0.12}, "Rh3": {"Vzz_1e21_V_per_m2": -2.11, "asymmetry": 0.6}, "Rh4": {"Vzz_1e21_V_per_m2": -4.8, "asymmetry": 0.3}, "P1": {"Vzz_1e21_V_per_m2": -0.44, "asymmetry": 0.4}, "P2": {"Vzz_1e21_V_per_m2": -3.26, "asymmetry": 0.54}}}, "structure": {"cell": {"a": 14.49, "b": 3.843, "c": 8.852, "beta": 123.73}, "sites": [["Sc", "2a", 0, 0, 0], ["Sc", "4i", 0.3318, 0, 0.3358], ["Rh", "2c", 0, 0, 0.5], ["Rh", "4i", 0.1683, 0, 0.4212], ["Rh", "4i", 0.3002, 0, 0.9511], ["Rh", "4i", 0.4931, 0, 0.7289], ["P", "4i", 0.1092, 0, 0.8281], ["P", "4i", 0.3312, 0, 0.7271]], "relaxed_in": "r²SCAN", "starting_structure": "a calculated one from the Alexandria database"}, "ground_state": {"method": "r²SCAN", "program": "dft", "energy_above_hull_meV_per_atom": 0, "magnetic_order": "none"}, "notes_on_the_results": {"notes": ["At Rh1, Rh2, Rh3, Rh4, P1 and P2, a coarser mesh of k-points may change the gradient by up to a quarter, or by 0.04 × 10²¹ V/m² where it is small.", "Where the asymmetry is near 1, Vzz's sign and axis say little."]}, "run_times": {"this_property": ["r²SCAN single point with electric field gradients, 2 runs (14 atoms): 16 s (432 k-points) and 31 s (1,080 k-points) on 16 vCPUs (AMD EPYC)."]}}